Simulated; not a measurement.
{"subject": "A step of wet etching: the Si–N bond of SiF₃–N(SiH₃)₂, attacked in water by NH₂OH, by its O, with 3 further water molecules", "context": "The cluster is a free molecule that stands for one site of silicon nitride, with no lattice to hold it. The etchant is met in hydroxylamine strippers. Clusters and etchants are crossed systematically, so this needn't be a workable etch, and one step's rate isn't a film's etch rate.", "cluster_smiles": "F[Si:1](F)(F)[N:2]([SiH3])[SiH3]", "etchant_smiles": "[OH:3]N", "numbered_atoms": "1 is the centre, 2 leaves it, and 3 or an atom like it attacks. Protons on N, O, S and halogens are free to move, so the names are of the starting forms.", "total_charge": 0, "method": {"search": "A learned potential (OrbMol-v2), with a correction for the solvent that we fitted to DFT, searched at random for the complexes, intermediates and saddles, with protons passing directly or by way of the other molecules. It kept only paths on which the named etchant breaks the named bond, though a water may bind the centre too, and which leave the cluster's other bonds whole. So an attack by another of the molecules, on another bond or on a capping group may be faster. Most of that search ran on a quicker network that we taught to copy the potential, which then refined the lowest. All structures are closed shells, so no path by way of radicals, or of the solid's own electrons and holes, was searched.", "structures_and_vibrations": "B3LYP-D4 in PySCF, in a C-PCM continuum of water with SMD's radii (but at least 2 Å for metals), then converged the lowest candidates, followed each saddle downhill to both its ends by relaxations in short steps, and gave the vibrations, by differences of its forces. Its basis is def2-SVP on H to F, and def2-TZVP on heavier atoms without the main groups' f functions, with diffuse functions on N, chalcogens and halogens. Every structure, vibration and energy here is from DFT or beyond. ", "energies": "Final energies are single points by PySCF, in the def2-TZVPD basis with density fitting, in SMD's continuum of water at 25 °C, with SMD18's radii for Br and I and at least 2 Å for each metal. Elements past Kr have def2's scalar-relativistic core potentials, and there is no other relativity, no spin–orbit coupling and no counterpoise correction. The second continuum is C-PCM, with 1.2 times the van der Waals radii (1.32 Å for H, and at least 2.4 Å for metals) and no surface tensions. The values in a vacuum are on the same structures. There most ions with two or more negative charges don't bind their last electrons, which only the basis holds in. CCSD(T) is a composite estimate of its basis limit in a vacuum, with ωB97M-V's solvation energy added: Hartree–Fock in quadruple zeta, MP2's correlation extrapolated from triple and quadruple zeta (both by PySCF), and Psi4's DLPNO-CCSD(T) less its local MP2 in triple zeta, with its normal cut-offs, but for a tight one on pairs and looser ones on triples. The bases are jun-cc-pV(n+d)Z for H, B to F and Al to Cl, cc-pwCVnZ for the d block, and aug-cc-pwCVnZ less its highest diffuse shell for the heavier p block, with core potentials from Cu on. The d block's outer cores and the heavier p block's d shells are correlated, and other cores are frozen. On 14 small reactions of ours, the local approximation was 0.014 eV (0.6% of their mean size) from canonical CCSD(T) on average, and at most 0.04 eV (3%), and bound every complex a little too weakly.", "charges_and_bond_orders": "Charges, Wiberg's bond orders (both in intrinsic atomic orbitals) and frontier levels are ωB97M-V's in SMD. Atoms are numbered by their lines in that point's own structure, and angles are in degrees.", "free_energies": "A free energy adds to each method's energy the zero-point and thermal terms of a rigid rotor and harmonic oscillator, with Grimme's free-rotor entropy for soft modes, at 1 mol/L. Each state is the lowest arrangement that was found for it, with no symmetry number or entropy of conformers, so values are for one bond. Changes of conformer and of hydrogen bonds, the moves of protons away from an intermediate's centre or within the reactants' and products' complexes, and a metal's uptake of water are all taken to be fast.", "barriers_and_rates": "The barrier is the largest rise in free energy along the path, from the separate reactants, their complex, or any intermediate that is reached before that rise's top. B3LYP-D4, with estimated thermal terms, judges which minima off the path are so reached. But where such a minimum seemed deep enough to raise the barrier, and its way in lay within about 30 kJ/mol of that top, ωB97M-V at 25 °C settles it for all methods. Every method's barrier is along the path that is lowest by ωB97M-V, which needn't be its own lowest. Rates are Eyring's, with no tunnelling or recrossing. The continuum is that of pure water at 25 °C at every temperature, which is a rough stand-in for a hot or concentrated bath, and its own entropy is counted in the energy. Bringing molecules together costs a gas's entropy here, so a barrier from the separate reactants probably grows too fast with temperature, by roughly 15 kJ/mol in 100 K, and these rates give no reliable activation energy."}, "known_errors": "These calculations missed their check against measurements, in every method. On 31 measured rates of molecules in water, ωB97M-V's barriers are 13 kJ/mol (17%) off on average, which is over a hundredfold in rate. It orders 49 of 53 clearly different pairs of molecules' rates rightly, but its differences are about as far off as the measured ones are large. Against 19 etch rates of Si, Ge and their compounds, each taken as one site's barrier, it's 27 kJ/mol (30%) off, and orders only 16 of 21 clear pairs rightly, so it doesn't predict selectivities. Its 22 activation energies are 30 kJ/mol (51%) too low on average. No molecule tested an oxidation, fluoride's attack on Si, or any bond of Si or Ge but Si–O, and nothing tested HfO₂, ZrO₂, a low-k film or any III–V compound but AlN. For Si–N bonds, ωB97M-V's barriers are 38 kJ/mol (40%) too low on average against six etch rates of silicon nitride, and they wrongly make it faster than silica in dilute HF. In our own tests, three new searches in place of the one, with an earlier and less thorough way of following them up, moved 102 barriers by 4 kJ/mol (6%) on average, 13 of them by over 10, and by at most 26. Converging and vibrating the structures again in a triple-zeta basis on every atom moved 21 smaller cases' barriers by 1.2 kJ/mol (1.4%) on average, and by at most 4. The forces leave out the grid's response. Adding it, on a finer grid, moved 34 structures' free energies by 0.3 kJ/mol on average (0.4% of a typical barrier), and by at most 3.", "separate_reactants": {"about": "The zero of every level is the cluster alone at 1 mol/L, and the etchant together with its waters at 1 mol/L, each in the continuum.", "cluster": {"centre": "Si2", "centre's_charge": 2.08, "centre's_neighbours": [{"atoms": "Si2–N5", "group": "N(Si)(Si), which leaves", "length_ang": 1.675, "bond_order": 0.83, "charge": -1.36, "hydrogen_bonds_accepted": 0}, {"atoms": "Si2–F1", "group": "F", "length_ang": 1.591, "bond_order": 0.66, "charge": -0.56, "hydrogen_bonds_accepted": 0, "angle_from_the_leaving_atom": 114}, {"atoms": "Si2–F3", "group": "F", "length_ang": 1.592, "bond_order": 0.65, "charge": -0.56, "hydrogen_bonds_accepted": 0, "angle_from_the_leaving_atom": 110}, {"atoms": "Si2–F4", "group": "F", "length_ang": 1.592, "bond_order": 0.66, "charge": -0.56, "hydrogen_bonds_accepted": 0, "angle_from_the_leaving_atom": 114}], "highest_filled_eV": -10.519, "lowest_empty_eV": 0.73}, "etchant_with_its_waters": {"molecules": "H₃NO + 3 H₂O", "highest_filled_eV": -10.059}}, "mechanism": "associative: the centre takes a new group, and the bond breaks afterwards", "lowest_path_found": [{"point": "the reactants' complex", "molecules": "Si₃H₆NF₃ + H₃NO + 3 H₂O", "free_energy_at_25_C_kJ_per_mol": {"ωB97M-V": 26.7, "PBE0-D3(BJ)": 32.4, "r²SCAN-D4": 25.7, "LC-ωPBE-D3(BJ)": 31.1, "ωB97M-V in C-PCM": 32.4}, "energy_without_thermal_terms_by_ωB97M-V_kJ_per_mol": -31.8, "centre": "Si2", "centre's_charge": 2.04, "centre's_neighbours": [{"atoms": "Si2–N5", "group": "N(Si)(Si), which leaves", "length_ang": 1.682, "bond_order": 0.82, "charge": -1.35, "hydrogen_bonds_accepted": 0}, {"atoms": "Si2–F1", "group": "F", "length_ang": 1.59, "bond_order": 0.66, "charge": -0.56, "hydrogen_bonds_accepted": 0, "angle_from_the_leaving_atom": 116}, {"atoms": "Si2–F3", "group": "F", "length_ang": 1.608, "bond_order": 0.63, "charge": -0.58, "hydrogen_bonds_accepted": 0, "angle_from_the_leaving_atom": 108}, {"atoms": "Si2–F4", "group": "F", "length_ang": 1.594, "bond_order": 0.65, "charge": -0.56, "hydrogen_bonds_accepted": 0, "angle_from_the_leaving_atom": 117}]}, {"point": "saddle 1", "what": "Between the two ends of its descents, Si2–O10 forms and H20 moves from O10 to N9.", "unstable_mode_per_cm": "100i", "that_mode_mostly_changes": ["Si2–O10"], "free_energy_at_25_C_kJ_per_mol": {"ωB97M-V": 37.8, "PBE0-D3(BJ)": 44.1, "r²SCAN-D4": 37.8, "LC-ωPBE-D3(BJ)": 42.3, "ωB97M-V in C-PCM": 42.0}, "energy_without_thermal_terms_by_ωB97M-V_kJ_per_mol": -19.6, "centre": "Si2", "centre's_charge": 2.02, "centre's_neighbours": [{"atoms": "Si2–N5", "group": "N(Si)(Si), which leaves", "length_ang": 1.688, "bond_order": 0.81, "charge": -1.35, "hydrogen_bonds_accepted": 0}, {"atoms": "Si2–F1", "group": "F", "length_ang": 1.623, "bond_order": 0.6, "charge": -0.59, "hydrogen_bonds_accepted": 0, "angle_from_the_leaving_atom": 104}, {"atoms": "Si2–F3", "group": "F", "length_ang": 1.594, "bond_order": 0.65, "charge": -0.56, "hydrogen_bonds_accepted": 0, "angle_from_the_leaving_atom": 119}, {"atoms": "Si2–F4", "group": "F", "length_ang": 1.601, "bond_order": 0.63, "charge": -0.56, "hydrogen_bonds_accepted": 0, "angle_from_the_leaving_atom": 118}, {"atoms": "Si2–O10", "group": "OH₂", "length_ang": 2.456, "bond_order": 0.15, "charge": -0.73, "hydrogen_bonds_accepted": 1, "angle_from_the_leaving_atom": 86}], "other_imaginary_modes_counted_as_real_per_cm": ["14i"]}, {"point": "intermediate 1", "what": "an adduct", "molecules": "Si₃H₇NOF₃⁻ + H₄NO⁺ + 2 H₂O", "free_energy_at_25_C_kJ_per_mol": {"ωB97M-V": -25.2, "PBE0-D3(BJ)": -22.2, "r²SCAN-D4": -27.9, "LC-ωPBE-D3(BJ)": -26.9, "ωB97M-V in C-PCM": -18.1}, "energy_without_thermal_terms_by_ωB97M-V_kJ_per_mol": -97.7, "centre": "Si2", "centre's_charge": 1.95, "centre's_neighbours": [{"atoms": "Si2–N5", "group": "N(Si)(Si), which leaves", "length_ang": 1.742, "bond_order": 0.73, "charge": -1.33, "hydrogen_bonds_accepted": 0}, {"atoms": "Si2–F1", "group": "F", "length_ang": 1.641, "bond_order": 0.6, "charge": -0.6, "hydrogen_bonds_accepted": 0, "angle_from_the_leaving_atom": 121}, {"atoms": "Si2–F3", "group": "F", "length_ang": 1.725, "bond_order": 0.46, "charge": -0.61, "hydrogen_bonds_accepted": 1, "angle_from_the_leaving_atom": 91}, {"atoms": "Si2–F4", "group": "F", "length_ang": 1.712, "bond_order": 0.49, "charge": -0.63, "hydrogen_bonds_accepted": 0, "angle_from_the_leaving_atom": 92}, {"atoms": "Si2–O10", "group": "OH", "length_ang": 1.69, "bond_order": 0.66, "charge": -0.85, "hydrogen_bonds_accepted": 2, "angle_from_the_leaving_atom": 122}]}, {"point": "saddle 2", "what": "Between the two ends of its descents, H20 moves from N9 to O12 and H26 moves from O12 to N5.", "unstable_mode_per_cm": "884i", "that_mode_mostly_changes": ["O12–H26", "N5–H26"], "free_energy_at_25_C_kJ_per_mol": {"ωB97M-V": 31.7, "PBE0-D3(BJ)": 28.5, "r²SCAN-D4": 21.6, "LC-ωPBE-D3(BJ)": 24.4, "ωB97M-V in C-PCM": 39.7}, "energy_without_thermal_terms_by_ωB97M-V_kJ_per_mol": -27.6, "centre": "Si2", "centre's_charge": 1.98, "centre's_neighbours": [{"atoms": "Si2–N5", "group": "NH(Si)(Si), which leaves", "length_ang": 1.823, "bond_order": 0.58, "charge": -1.21, "hydrogen_bonds_accepted": 0}, {"atoms": "Si2–F1", "group": "F", "length_ang": 1.704, "bond_order": 0.5, "charge": -0.63, "hydrogen_bonds_accepted": 0, "angle_from_the_leaving_atom": 89}, {"atoms": "Si2–F3", "group": "F", "length_ang": 1.689, "bond_order": 0.5, "charge": -0.62, "hydrogen_bonds_accepted": 0, "angle_from_the_leaving_atom": 91}, {"atoms": "Si2–F4", "group": "F", "length_ang": 1.632, "bond_order": 0.61, "charge": -0.59, "hydrogen_bonds_accepted": 0, "angle_from_the_leaving_atom": 119}, {"atoms": "Si2–O11", "group": "OH", "length_ang": 1.666, "bond_order": 0.71, "charge": -0.87, "hydrogen_bonds_accepted": 1, "angle_from_the_leaving_atom": 118}], "other_changing_bonds": [{"atoms": "N5–H26", "length_ang": 1.24, "bond_order": 0.47}, {"atoms": "O12–H20", "length_ang": 1.023, "bond_order": 0.67}, {"atoms": "O12–H26", "length_ang": 1.292, "bond_order": 0.35}]}, {"point": "intermediate 2", "what": "an adduct", "molecules": "Si₃H₈NOF₃ + H₃NO + 2 H₂O", "free_energy_at_25_C_kJ_per_mol": {"ωB97M-V": 10.6, "PBE0-D3(BJ)": 15.8, "r²SCAN-D4": 8.6, "LC-ωPBE-D3(BJ)": 11.0, "ωB97M-V in C-PCM": 17.6}, "energy_without_thermal_terms_by_ωB97M-V_kJ_per_mol": -59.4, "centre": "Si2", "centre's_charge": 2.0, "centre's_neighbours": [{"atoms": "Si2–N5", "group": "NH(Si)(Si), which leaves", "length_ang": 1.988, "bond_order": 0.43, "charge": -1.11, "hydrogen_bonds_accepted": 0}, {"atoms": "Si2–F1", "group": "F", "length_ang": 1.628, "bond_order": 0.6, "charge": -0.59, "hydrogen_bonds_accepted": 0, "angle_from_the_leaving_atom": 87}, {"atoms": "Si2–F3", "group": "F", "length_ang": 1.633, "bond_order": 0.59, "charge": -0.59, "hydrogen_bonds_accepted": 0, "angle_from_the_leaving_atom": 87}, {"atoms": "Si2–F4", "group": "F", "length_ang": 1.669, "bond_order": 0.56, "charge": -0.62, "hydrogen_bonds_accepted": 0, "angle_from_the_leaving_atom": 177}, {"atoms": "Si2–O11", "group": "OH", "length_ang": 1.642, "bond_order": 0.73, "charge": -0.89, "hydrogen_bonds_accepted": 1, "angle_from_the_leaving_atom": 88}]}, {"point": "saddle 3", "what": "Between the two ends of its descents, Si2–O8 forms.", "unstable_mode_per_cm": "70i", "that_mode_mostly_changes": ["Si2–O8"], "free_energy_at_25_C_kJ_per_mol": {"ωB97M-V": 28.3, "PBE0-D3(BJ)": 39.8, "r²SCAN-D4": 30.4, "LC-ωPBE-D3(BJ)": 31.6, "ωB97M-V in C-PCM": 34.9}, "energy_without_thermal_terms_by_ωB97M-V_kJ_per_mol": -46.6, "centre": "Si2", "centre's_charge": 1.97, "centre's_neighbours": [{"atoms": "Si2–N5", "group": "NH(Si)(Si), which leaves", "length_ang": 1.969, "bond_order": 0.44, "charge": -1.1, "hydrogen_bonds_accepted": 0}, {"atoms": "Si2–F1", "group": "F", "length_ang": 1.645, "bond_order": 0.57, "charge": -0.6, "hydrogen_bonds_accepted": 0, "angle_from_the_leaving_atom": 86}, {"atoms": "Si2–F3", "group": "F", "length_ang": 1.667, "bond_order": 0.56, "charge": -0.62, "hydrogen_bonds_accepted": 0, "angle_from_the_leaving_atom": 172}, {"atoms": "Si2–F4", "group": "F", "length_ang": 1.637, "bond_order": 0.57, "charge": -0.6, "hydrogen_bonds_accepted": 0, "angle_from_the_leaving_atom": 92}, {"atoms": "Si2–O8", "group": "OH(N)", "length_ang": 2.672, "bond_order": 0.1, "charge": -0.51, "hydrogen_bonds_accepted": 0, "angle_from_the_leaving_atom": 86}, {"atoms": "Si2–O10", "group": "OH", "length_ang": 1.665, "bond_order": 0.69, "charge": -0.89, "hydrogen_bonds_accepted": 0, "angle_from_the_leaving_atom": 86}]}, {"point": "intermediate 3", "what": "an adduct", "molecules": "Si₃H₁₁N₂O₂F₃ + 2 H₂O", "free_energy_at_25_C_kJ_per_mol": {"ωB97M-V": 13.2, "PBE0-D3(BJ)": 26.9, "r²SCAN-D4": 12.9, "LC-ωPBE-D3(BJ)": 14.3, "ωB97M-V in C-PCM": 20.5}, "energy_without_thermal_terms_by_ωB97M-V_kJ_per_mol": -62.0, "centre": "Si2", "centre's_charge": 1.91, "centre's_neighbours": [{"atoms": "Si2–N5", "group": "NH(Si)(Si), which leaves", "length_ang": 1.966, "bond_order": 0.43, "charge": -1.08, "hydrogen_bonds_accepted": 0}, {"atoms": "Si2–F1", "group": "F", "length_ang": 1.686, "bond_order": 0.53, "charge": -0.62, "hydrogen_bonds_accepted": 0, "angle_from_the_leaving_atom": 89}, {"atoms": "Si2–F3", "group": "F", "length_ang": 1.678, "bond_order": 0.52, "charge": -0.64, "hydrogen_bonds_accepted": 0, "angle_from_the_leaving_atom": 90}, {"atoms": "Si2–F4", "group": "F", "length_ang": 1.692, "bond_order": 0.5, "charge": -0.62, "hydrogen_bonds_accepted": 0, "angle_from_the_leaving_atom": 91}, {"atoms": "Si2–O8", "group": "OH(N)", "length_ang": 1.891, "bond_order": 0.41, "charge": -0.45, "hydrogen_bonds_accepted": 0, "angle_from_the_leaving_atom": 178}, {"atoms": "Si2–O11", "group": "OH", "length_ang": 1.722, "bond_order": 0.58, "charge": -0.87, "hydrogen_bonds_accepted": 1, "angle_from_the_leaving_atom": 92}]}, {"point": "saddle 4", "what": "Between the two ends of its descents, Si2–N5 breaks.", "unstable_mode_per_cm": "106i", "that_mode_mostly_changes": ["Si2–N5"], "free_energy_at_25_C_kJ_per_mol": {"ωB97M-V": 22.4, "PBE0-D3(BJ)": 35.5, "r²SCAN-D4": 20.1, "LC-ωPBE-D3(BJ)": 27.0, "ωB97M-V in C-PCM": 35.8}, "energy_without_thermal_terms_by_ωB97M-V_kJ_per_mol": -47.7, "centre": "Si2", "centre's_charge": 1.98, "centre's_neighbours": [{"atoms": "Si2–N5", "group": "NH(Si)(Si), which leaves", "length_ang": 2.602, "bond_order": 0.14, "charge": -1.15, "hydrogen_bonds_accepted": 0}, {"atoms": "Si2–F1", "group": "F", "length_ang": 1.64, "bond_order": 0.58, "charge": -0.61, "hydrogen_bonds_accepted": 0, "angle_from_the_leaving_atom": 174}, {"atoms": "Si2–F3", "group": "F", "length_ang": 1.659, "bond_order": 0.56, "charge": -0.61, "hydrogen_bonds_accepted": 0, "angle_from_the_leaving_atom": 84}, {"atoms": "Si2–F4", "group": "F", "length_ang": 1.649, "bond_order": 0.57, "charge": -0.6, "hydrogen_bonds_accepted": 0, "angle_from_the_leaving_atom": 76}, {"atoms": "Si2–O8", "group": "OH(N)", "length_ang": 1.855, "bond_order": 0.43, "charge": -0.46, "hydrogen_bonds_accepted": 0, "angle_from_the_leaving_atom": 85}, {"atoms": "Si2–O12", "group": "OH", "length_ang": 1.682, "bond_order": 0.66, "charge": -0.88, "hydrogen_bonds_accepted": 1, "angle_from_the_leaving_atom": 83}]}, {"point": "the products' complex", "molecules": "SiH₄NO₂F₃ + Si₂H₇N + 2 H₂O", "free_energy_at_25_C_kJ_per_mol": {"ωB97M-V": -37.5, "PBE0-D3(BJ)": -35.7, "r²SCAN-D4": -45.8, "LC-ωPBE-D3(BJ)": -39.0, "ωB97M-V in C-PCM": -26.1}, "energy_without_thermal_terms_by_ωB97M-V_kJ_per_mol": -111.0, "centre": "Si2", "centre's_charge": 2.0, "centre's_neighbours": [{"atoms": "Si2–N5", "group": "NH(Si)(Si), which leaves", "length_ang": 3.87, "bond_order": 0, "charge": -1.17, "hydrogen_bonds_accepted": 1}, {"atoms": "Si2–F1", "group": "F", "length_ang": 1.631, "bond_order": 0.61, "charge": -0.6, "hydrogen_bonds_accepted": 0}, {"atoms": "Si2–F3", "group": "F", "length_ang": 1.684, "bond_order": 0.51, "charge": -0.63, "hydrogen_bonds_accepted": 0}, {"atoms": "Si2–F4", "group": "F", "length_ang": 1.681, "bond_order": 0.52, "charge": -0.64, "hydrogen_bonds_accepted": 0}, {"atoms": "Si2–O8", "group": "O(N)", "length_ang": 1.732, "bond_order": 0.59, "charge": -0.6, "hydrogen_bonds_accepted": 1}, {"atoms": "Si2–O12", "group": "OH", "length_ang": 1.663, "bond_order": 0.71, "charge": -0.89, "hydrogen_bonds_accepted": 1}]}], "barrier": {"at_25_C_kJ_per_mol": {"ωB97M-V": 58.3, "PBE0-D3(BJ)": 62.0, "r²SCAN-D4": 61.2, "LC-ωPBE-D3(BJ)": 65.5, "ωB97M-V in C-PCM": 57.8}, "range_over_the_methods_kJ_per_mol": 7.7, "that_range_as_percent_of_ωB97M-V's_barrier": 13, "by_ωB97M-V_it_runs": "from intermediate 6, a side well that is reached more easily than that top, to saddle 1", "its_parts_by_ωB97M-V_kJ_per_mol": {"energy_in_a_vacuum": 22.0, "the_continuum": 49.2, "zero_point_energy": -6.7, "thermal_enthalpy": 2.2, "minus_T_times_entropy": -8.4}, "the_same_rise_by_the_structures'_B3LYP-D4_kJ_per_mol": 55.4}, "rates": [{"celsius": 25, "barrier_by_ωB97M-V_kJ_per_mol": 58.3, "log10_of_the_rate_per_second_with_1_mol_per_L_of_etchant": {"ωB97M-V": 2.6, "PBE0-D3(BJ)": 1.9, "r²SCAN-D4": 2.1, "LC-ωPBE-D3(BJ)": 1.3, "ωB97M-V in C-PCM": 2.7}, "log10_of_the_dilute_rate_constant_from_the_separate_reactants_by_ωB97M-V_L_per_mol_s": 6.2}, {"celsius": 80, "barrier_by_ωB97M-V_kJ_per_mol": 57.4, "log10_of_the_rate_per_second_with_1_mol_per_L_of_etchant": {"ωB97M-V": 4.4, "PBE0-D3(BJ)": 3.6, "r²SCAN-D4": 4.0, "LC-ωPBE-D3(BJ)": 3.3, "ωB97M-V in C-PCM": 4.2}}], "another_path": {"mechanism": "associative: the centre takes a new group, and the bond breaks afterwards", "points": ["the reactants' complex", "saddle 1", "intermediate 1", {"point": "saddle 5", "what": "Between the two ends of its descents, Si2–O8 forms, H19 moves from O12 to O11, H24 moves from O11 to O10 and H27 moves from O8 to O12.", "unstable_mode_per_cm": "353i", "that_mode_mostly_changes": ["O8–H27", "O12–H27"], "free_energy_at_25_C_kJ_per_mol": {"ωB97M-V": 34.9, "PBE0-D3(BJ)": 36.8, "r²SCAN-D4": 21.1, "LC-ωPBE-D3(BJ)": 29.8, "ωB97M-V in C-PCM": 48.3}, "energy_without_thermal_terms_by_ωB97M-V_kJ_per_mol": -37.6, "centre": "Si2", "centre's_charge": 1.89, "centre's_neighbours": [{"atoms": "Si2–N5", "group": "N(Si)(Si), which leaves", "length_ang": 1.844, "bond_order": 0.6, "charge": -1.31, "hydrogen_bonds_accepted": 1}, {"atoms": "Si2–F1", "group": "F", "length_ang": 1.677, "bond_order": 0.53, "charge": -0.63, "hydrogen_bonds_accepted": 0, "angle_from_the_leaving_atom": 96}, {"atoms": "Si2–F3", "group": "F", "length_ang": 1.693, "bond_order": 0.49, "charge": -0.62, "hydrogen_bonds_accepted": 0, "angle_from_the_leaving_atom": 90}, {"atoms": "Si2–F4", "group": "F", "length_ang": 1.705, "bond_order": 0.49, "charge": -0.63, "hydrogen_bonds_accepted": 0, "angle_from_the_leaving_atom": 89}, {"atoms": "Si2–O8", "group": "O(N)", "length_ang": 2.133, "bond_order": 0.27, "charge": -0.52, "hydrogen_bonds_accepted": 1, "angle_from_the_leaving_atom": 87}, {"atoms": "Si2–O10", "group": "OH", "length_ang": 1.731, "bond_order": 0.6, "charge": -0.87, "hydrogen_bonds_accepted": 1, "angle_from_the_leaving_atom": 168}], "other_changing_bonds": [{"atoms": "O8–H27", "length_ang": 1.25, "bond_order": 0.38}, {"atoms": "O11–H19", "length_ang": 1.538, "bond_order": 0.19}, {"atoms": "O12–H19", "length_ang": 1.029, "bond_order": 0.65}, {"atoms": "O12–H27", "length_ang": 1.168, "bond_order": 0.46}]}, {"point": "intermediate 4", "what": "an adduct", "molecules": "Si₃H₁₁N₂O₂F₃ + 2 H₂O", "free_energy_at_25_C_kJ_per_mol": {"ωB97M-V": -5.1, "PBE0-D3(BJ)": 6.5, "r²SCAN-D4": -6.1, "LC-ωPBE-D3(BJ)": -5.5, "ωB97M-V in C-PCM": 5.6}, "energy_without_thermal_terms_by_ωB97M-V_kJ_per_mol": -82.5, "centre": "Si2", "centre's_charge": 1.89, "centre's_neighbours": [{"atoms": "Si2–N5", "group": "N(Si)(Si), which leaves", "length_ang": 1.815, "bond_order": 0.61, "charge": -1.33, "hydrogen_bonds_accepted": 0}, {"atoms": "Si2–F1", "group": "F", "length_ang": 1.695, "bond_order": 0.5, "charge": -0.63, "hydrogen_bonds_accepted": 0, "angle_from_the_leaving_atom": 93}, {"atoms": "Si2–F3", "group": "F", "length_ang": 1.689, "bond_order": 0.51, "charge": -0.62, "hydrogen_bonds_accepted": 0, "angle_from_the_leaving_atom": 96}, {"atoms": "Si2–F4", "group": "F", "length_ang": 1.686, "bond_order": 0.52, "charge": -0.64, "hydrogen_bonds_accepted": 0, "angle_from_the_leaving_atom": 96}, {"atoms": "Si2–O8", "group": "O(N)", "length_ang": 1.831, "bond_order": 0.48, "charge": -0.63, "hydrogen_bonds_accepted": 0, "angle_from_the_leaving_atom": 94}, {"atoms": "Si2–O10", "group": "OH₂", "length_ang": 1.943, "bond_order": 0.38, "charge": -0.69, "hydrogen_bonds_accepted": 0, "angle_from_the_leaving_atom": 177}]}, {"point": "saddle 6", "what": "Between the two ends of its descents, H19 moves from O10 to O12, H23 moves from O12 to O11 and H24 moves from O11 to N5.", "unstable_mode_per_cm": "508i", "that_mode_mostly_changes": ["O12–H23", "O11–H23"], "free_energy_at_25_C_kJ_per_mol": {"ωB97M-V": 37.2, "PBE0-D3(BJ)": 40.2, "r²SCAN-D4": 20.6, "LC-ωPBE-D3(BJ)": 31.6, "ωB97M-V in C-PCM": 51.7}, "energy_without_thermal_terms_by_ωB97M-V_kJ_per_mol": -33.7, "centre": "Si2", "centre's_charge": 1.88, "centre's_neighbours": [{"atoms": "Si2–N5", "group": "N(Si)(Si), which leaves", "length_ang": 1.884, "bond_order": 0.54, "charge": -1.28, "hydrogen_bonds_accepted": 1}, {"atoms": "Si2–F1", "group": "F", "length_ang": 1.726, "bond_order": 0.47, "charge": -0.64, "hydrogen_bonds_accepted": 0, "angle_from_the_leaving_atom": 92}, {"atoms": "Si2–F3", "group": "F", "length_ang": 1.73, "bond_order": 0.48, "charge": -0.63, "hydrogen_bonds_accepted": 0, "angle_from_the_leaving_atom": 90}, {"atoms": "Si2–F4", "group": "F", "length_ang": 1.691, "bond_order": 0.5, "charge": -0.65, "hydrogen_bonds_accepted": 0, "angle_from_the_leaving_atom": 92}, {"atoms": "Si2–O8", "group": "O(N)", "length_ang": 1.865, "bond_order": 0.46, "charge": -0.62, "hydrogen_bonds_accepted": 0, "angle_from_the_leaving_atom": 176}, {"atoms": "Si2–O10", "group": "OH", "length_ang": 1.751, "bond_order": 0.56, "charge": -0.86, "hydrogen_bonds_accepted": 1, "angle_from_the_leaving_atom": 96}], "other_changing_bonds": [{"atoms": "N5–H24", "length_ang": 1.628, "bond_order": 0.19}, {"atoms": "O10–H19", "length_ang": 1.517, "bond_order": 0.19}, {"atoms": "O11–H23", "length_ang": 1.161, "bond_order": 0.47}, {"atoms": "O11–H24", "length_ang": 1.047, "bond_order": 0.64}, {"atoms": "O12–H19", "length_ang": 1.031, "bond_order": 0.65}, {"atoms": "O12–H23", "length_ang": 1.263, "bond_order": 0.37}]}, {"point": "intermediate 5", "what": "an adduct", "molecules": "Si₃H₁₁N₂O₂F₃ + 2 H₂O", "free_energy_at_25_C_kJ_per_mol": {"ωB97M-V": -19.3, "PBE0-D3(BJ)": -7.7, "r²SCAN-D4": -18.9, "LC-ωPBE-D3(BJ)": -21.6, "ωB97M-V in C-PCM": -12.8}, "energy_without_thermal_terms_by_ωB97M-V_kJ_per_mol": -99.0, "centre": "Si2", "centre's_charge": 1.91, "centre's_neighbours": [{"atoms": "Si2–N5", "group": "NH(Si)(Si), which leaves", "length_ang": 2.045, "bond_order": 0.38, "charge": -1.09, "hydrogen_bonds_accepted": 0}, {"atoms": "Si2–F1", "group": "F", "length_ang": 1.687, "bond_order": 0.53, "charge": -0.64, "hydrogen_bonds_accepted": 0, "angle_from_the_leaving_atom": 178}, {"atoms": "Si2–F3", "group": "F", "length_ang": 1.693, "bond_order": 0.5, "charge": -0.62, "hydrogen_bonds_accepted": 0, "angle_from_the_leaving_atom": 86}, {"atoms": "Si2–F4", "group": "F", "length_ang": 1.694, "bond_order": 0.51, "charge": -0.62, "hydrogen_bonds_accepted": 0, "angle_from_the_leaving_atom": 88}, {"atoms": "Si2–O8", "group": "O(N)", "length_ang": 1.806, "bond_order": 0.5, "charge": -0.63, "hydrogen_bonds_accepted": 0, "angle_from_the_leaving_atom": 87}, {"atoms": "Si2–O10", "group": "OH", "length_ang": 1.74, "bond_order": 0.57, "charge": -0.89, "hydrogen_bonds_accepted": 1, "angle_from_the_leaving_atom": 89}]}, {"point": "saddle 7", "what": "Between the two ends of its descents, Si2–N5 breaks.", "unstable_mode_per_cm": "90i", "that_mode_mostly_changes": ["Si2–N5"], "free_energy_at_25_C_kJ_per_mol": {"ωB97M-V": -20.0, "PBE0-D3(BJ)": -7.6, "r²SCAN-D4": -20.2, "LC-ωPBE-D3(BJ)": -17.5, "ωB97M-V in C-PCM": -10.3}, "energy_without_thermal_terms_by_ωB97M-V_kJ_per_mol": -88.9, "note": "By ωB97M-V, with the thermal terms, it lies under a neighbouring minimum, and so is no barrier from that side.", "centre": "Si2", "centre's_charge": 1.96, "centre's_neighbours": [{"atoms": "Si2–N5", "group": "NH(Si)(Si), which leaves", "length_ang": 2.567, "bond_order": 0.15, "charge": -1.14, "hydrogen_bonds_accepted": 0}, {"atoms": "Si2–F1", "group": "F", "length_ang": 1.668, "bond_order": 0.55, "charge": -0.62, "hydrogen_bonds_accepted": 0, "angle_from_the_leaving_atom": 80}, {"atoms": "Si2–F3", "group": "F", "length_ang": 1.678, "bond_order": 0.53, "charge": -0.62, "hydrogen_bonds_accepted": 0, "angle_from_the_leaving_atom": 79}, {"atoms": "Si2–F4", "group": "F", "length_ang": 1.661, "bond_order": 0.54, "charge": -0.61, "hydrogen_bonds_accepted": 0, "angle_from_the_leaving_atom": 79}, {"atoms": "Si2–O8", "group": "O(N)", "length_ang": 1.775, "bond_order": 0.53, "charge": -0.62, "hydrogen_bonds_accepted": 0, "angle_from_the_leaving_atom": 85}, {"atoms": "Si2–O12", "group": "OH", "length_ang": 1.685, "bond_order": 0.66, "charge": -0.89, "hydrogen_bonds_accepted": 1, "angle_from_the_leaving_atom": 179}]}, "the products' complex"], "barrier_at_25_C_kJ_per_mol": {"ωB97M-V": 62.4, "PBE0-D3(BJ)": 62.4, "r²SCAN-D4": 49.0, "LC-ωPBE-D3(BJ)": 58.4, "ωB97M-V in C-PCM": 69.8}}, "other_minima": [{"point": "intermediate 6", "what": "an adduct", "molecules": "Si₃H₉N₂OF₃ + 3 H₂O", "free_energy_at_25_C_kJ_per_mol": {"ωB97M-V": -20.5, "PBE0-D3(BJ)": -17.4, "r²SCAN-D4": -23.4, "LC-ωPBE-D3(BJ)": -23.1, "ωB97M-V in C-PCM": -9.3}, "energy_without_thermal_terms_by_ωB97M-V_kJ_per_mol": -90.7, "centre": "Si2", "centre's_charge": 1.95, "centre's_neighbours": [{"atoms": "Si2–N5", "group": "N(Si)(Si), which leaves", "length_ang": 1.732, "bond_order": 0.74, "charge": -1.33, "hydrogen_bonds_accepted": 0}, {"atoms": "Si2–F1", "group": "F", "length_ang": 1.703, "bond_order": 0.5, "charge": -0.62, "hydrogen_bonds_accepted": 0, "angle_from_the_leaving_atom": 93}, {"atoms": "Si2–F3", "group": "F", "length_ang": 1.708, "bond_order": 0.48, "charge": -0.6, "hydrogen_bonds_accepted": 1, "angle_from_the_leaving_atom": 93}, {"atoms": "Si2–F4", "group": "F", "length_ang": 1.634, "bond_order": 0.6, "charge": -0.59, "hydrogen_bonds_accepted": 0, "angle_from_the_leaving_atom": 120}, {"atoms": "Si2–O8", "group": "O(N)", "length_ang": 1.726, "bond_order": 0.61, "charge": -0.6, "hydrogen_bonds_accepted": 0, "angle_from_the_leaving_atom": 124}], "imaginary_modes_counted_as_real_per_cm": ["25i"]}], "ways_into_side_wells": [{"from": "the reactants' complex", "to": "an adduct", "point": "saddle 8", "what": "Between the two ends of its descents, Si2–O8 forms.", "unstable_mode_per_cm": "75i", "that_mode_mostly_changes": ["Si2–O8"], "free_energy_at_25_C_kJ_per_mol": {"ωB97M-V": 33.4, "PBE0-D3(BJ)": 41.7, "r²SCAN-D4": 35.2, "LC-ωPBE-D3(BJ)": 40.0, "ωB97M-V in C-PCM": 42.7}, "energy_without_thermal_terms_by_ωB97M-V_kJ_per_mol": -30.2, "centre": "Si2", "centre's_charge": 2.02, "centre's_neighbours": [{"atoms": "Si2–N5", "group": "N(Si)(Si), which leaves", "length_ang": 1.686, "bond_order": 0.82, "charge": -1.34, "hydrogen_bonds_accepted": 0}, {"atoms": "Si2–F1", "group": "F", "length_ang": 1.619, "bond_order": 0.61, "charge": -0.58, "hydrogen_bonds_accepted": 0, "angle_from_the_leaving_atom": 104}, {"atoms": "Si2–F3", "group": "F", "length_ang": 1.608, "bond_order": 0.63, "charge": -0.56, "hydrogen_bonds_accepted": 1, "angle_from_the_leaving_atom": 119}, {"atoms": "Si2–F4", "group": "F", "length_ang": 1.596, "bond_order": 0.65, "charge": -0.56, "hydrogen_bonds_accepted": 0, "angle_from_the_leaving_atom": 119}, {"atoms": "Si2–O8", "group": "OH(N)", "length_ang": 2.402, "bond_order": 0.16, "charge": -0.47, "hydrogen_bonds_accepted": 0, "angle_from_the_leaving_atom": 82}]}, {"from": "an adduct", "to": "intermediate 6", "point": "saddle 9", "what": "Between the two ends of its descents, H19 moves from O8 to O12.", "unstable_mode_per_cm": "354i", "that_mode_mostly_changes": ["O8–H19", "O12–H19"], "free_energy_at_25_C_kJ_per_mol": {"ωB97M-V": 22.9, "PBE0-D3(BJ)": 21.9, "r²SCAN-D4": 13.2, "LC-ωPBE-D3(BJ)": 19.3, "ωB97M-V in C-PCM": 33.5}, "energy_without_thermal_terms_by_ωB97M-V_kJ_per_mol": -33.5, "centre": "Si2", "centre's_charge": 1.97, "centre's_neighbours": [{"atoms": "Si2–N5", "group": "N(Si)(Si), which leaves", "length_ang": 1.725, "bond_order": 0.74, "charge": -1.34, "hydrogen_bonds_accepted": 0}, {"atoms": "Si2–F1", "group": "F", "length_ang": 1.633, "bond_order": 0.6, "charge": -0.59, "hydrogen_bonds_accepted": 0, "angle_from_the_leaving_atom": 121}, {"atoms": "Si2–F3", "group": "F", "length_ang": 1.68, "bond_order": 0.53, "charge": -0.62, "hydrogen_bonds_accepted": 0, "angle_from_the_leaving_atom": 95}, {"atoms": "Si2–F4", "group": "F", "length_ang": 1.63, "bond_order": 0.6, "charge": -0.59, "hydrogen_bonds_accepted": 0, "angle_from_the_leaving_atom": 120}, {"atoms": "Si2–O8", "group": "O(N)", "length_ang": 1.868, "bond_order": 0.42, "charge": -0.52, "hydrogen_bonds_accepted": 1, "angle_from_the_leaving_atom": 91}], "other_changing_bonds": [{"atoms": "O8–H19", "length_ang": 1.21, "bond_order": 0.4}, {"atoms": "O12–H19", "length_ang": 1.199, "bond_order": 0.43}]}], "net_reaction": {"about": "That bond's reaction with the neutral reagent, between separate molecules in the continuum with no explicit water, each at 1 mol/L but for water, which is pure. Against eight measured equilibria, ωB97M-V's net reactions are 28 kJ/mol (109%) too favourable for the four in which HF replaces a borate's OH, and 6 (47%) off on average for the rest.", "smiles": "F[Si](F)(F)N([SiH3])[SiH3] + NO >> NO[Si](F)(F)F + [SiH3]N[SiH3]", "free_energy_at_25_C_kJ_per_mol": {"ωB97M-V": -20.2, "PBE0-D3(BJ)": -16.4, "r²SCAN-D4": -24.9, "LC-ωPBE-D3(BJ)": -12.8, "CCSD(T)": -22.2, "ωB97M-V in C-PCM": -21.6}, "energy_without_thermal_terms_by_ωB97M-V_kJ_per_mol": -13.1}, "other_saddles_or_held_points": {"about": "These are the structures' own B3LYP-D4 energies, with no thermal terms, above the reactants' complex. None is on the paths above.", "list": [{"between": ["intermediate 6", "intermediate 4"], "is_a_saddle": true, "energy_kJ_per_mol": -23.8, "changing_bonds_ang": ["Si–O 2.94"]}, {"between": ["intermediate 5", "an adduct"], "is_a_saddle": true, "energy_kJ_per_mol": -11.9, "changing_bonds_ang": ["N–H 1.55", "O–H 1.05", "O–H 1.27", "O–H 1.05", "O–H 1.15", "O–H 1.47"]}, {"between": ["intermediate 3", "an adduct"], "is_a_saddle": true, "energy_kJ_per_mol": 1.5, "changing_bonds_ang": ["O–H 1.51", "O–H 1.21", "O–H 1.03", "O–H 1.20", "O–H 1.03", "O–H 1.51"]}, {"between": ["intermediate 5", "intermediate 3"], "is_a_saddle": true, "energy_kJ_per_mol": 3.9, "changing_bonds_ang": ["O–H 1.56", "N–H 1.62", "O–H 1.16", "O–H 1.03", "O–H 1.28", "O–H 1.04"]}]}, "starts_in_the_search": 7708, "series": ["Si–N(SiH₃)₂, with NH₂ or F on the centre, in which what changes is the number of F groups on the centre", "SiF₃ bound to N, in which what changes is the group that leaves", "SiF₃ bound to SiH₃ through a bridge, in which what changes is the bridge", "SiF₃–N(SiH₃)₂ with each etchant"], "structures_ang": {"the separate cluster": ["F -1.927 -1.935 0.408", "Si -1.650 -0.385 0.175", "F -2.467 0.034 -1.125", "F -2.358 0.335 1.406", "N -0.030 0.000 -0.006", "Si 1.137 -0.373 1.275", "Si 0.601 0.782 -1.466", "H 1.771 0.876 1.752", "H 2.174 -1.291 0.753", "H 0.373 -1.018 2.368", "H 2.046 0.982 -1.212", "H 0.401 -0.089 -2.646", "H -0.073 2.082 -1.682"], "the reactants' complex": ["F 1.365 1.166 1.589", "Si 1.699 0.117 0.442", "F 3.166 -0.408 0.837", "F 0.831 -1.202 0.660", "N 1.778 0.741 -1.119", "Si 2.727 -0.088 -2.361", "Si 1.034 2.262 -1.632", "O -0.870 0.889 0.066", "N -1.598 -0.052 -0.719", "O -1.547 -1.910 3.110", "O -2.596 -2.257 0.635", "O -1.741 0.762 2.581", "H 2.826 -1.517 -1.987", "H 4.082 0.498 -2.480", "H 2.011 0.064 -3.649", "H -0.237 2.045 -2.355", "H 2.002 2.857 -2.590", "H 0.863 3.172 -0.483", "H -1.246 0.824 0.989", "H -2.244 0.497 -1.297", "H -0.912 -0.444 -1.372", "H -1.884 -2.148 2.207", "H -0.620 -2.190 3.119", "H -2.286 -3.020 0.125", "H -2.258 -1.455 0.137", "H -2.678 0.984 2.693", "H -1.667 -0.189 2.855"], "saddle 1": ["F -1.412 -2.756 -0.915", "Si -0.884 -1.223 -0.864", "F -0.837 -0.900 -2.425", "F 0.567 -1.502 -0.247", "N -2.026 -0.432 0.095", "Si -2.571 1.226 -0.140", "Si -2.819 -1.321 1.401", "O 2.598 1.628 1.460", "N 1.200 1.897 1.365", "O 0.250 0.952 -0.980", "O 3.412 -2.201 -0.715", "O 3.075 0.554 -1.012", "H -2.490 1.605 -1.566", "H -1.823 2.190 0.699", "H -3.992 1.245 0.288", "H -3.152 -0.341 2.460", "H -1.882 -2.337 1.930", "H -4.062 -1.980 0.935", "H 2.837 1.223 0.585", "H 0.549 1.382 -0.111", "H 0.762 1.416 2.157", "H 0.053 1.666 -1.605", "H 2.127 0.593 -1.253", "H 3.696 -2.665 -1.518", "H 1.089 2.900 1.544", "H 2.467 -2.409 -0.633", "H 3.268 -0.409 -0.935"], "intermediate 1": ["F -1.230 1.356 -2.433", "Si -0.884 0.157 -1.368", "F -0.235 1.351 -0.305", "F -1.467 -0.989 -2.497", "N -2.054 -0.329 -0.171", "Si -3.105 -1.683 -0.514", "Si -2.142 0.530 1.350", "O 2.290 0.795 2.149", "N 2.077 1.754 1.153", "O 0.661 -0.523 -1.450", "O 3.029 0.915 -1.278", "O 1.578 -1.436 1.004", "H -4.049 -1.422 -1.629", "H -3.922 -1.933 0.700", "H -2.356 -2.931 -0.798", "H -3.257 -0.058 2.134", "H -2.444 1.972 1.178", "H -0.911 0.394 2.167", "H 2.222 0.370 -1.433", "H 2.389 2.661 1.522", "H 2.609 1.514 0.268", "H 0.724 -1.269 -2.066", "H 3.764 0.284 -1.257", "H 2.032 -0.093 1.729", "H 1.075 1.806 0.890", "H 2.333 -2.024 0.853", "H 1.273 -1.168 0.105"], "saddle 2": ["F 2.315 -1.313 -0.978", "Si 1.937 -0.866 0.622", "F 1.549 -0.467 2.216", "F 2.821 -2.127 1.163", "N 0.174 -1.125 0.237", "Si -0.148 -2.555 -0.820", "Si -1.009 -0.872 1.576", "O 1.256 2.935 1.171", "N 0.104 3.017 0.336", "O -2.895 0.592 -1.825", "O 2.581 0.655 0.408", "O -0.272 0.876 -1.249", "H -0.099 -2.138 -2.234", "H 0.817 -3.629 -0.521", "H -1.513 -3.017 -0.479", "H -2.343 -1.031 0.950", "H -0.834 -1.898 2.623", "H -0.893 0.504 2.090", "H -0.696 3.112 0.969", "H -0.143 1.714 -0.677", "H 0.178 3.906 -0.167", "H -3.229 -0.026 -1.154", "H -3.049 0.142 -2.670", "H 1.720 2.108 0.900", "H 2.948 0.819 -0.474", "H -0.046 -0.156 -0.506", "H -1.232 0.837 -1.507"], "intermediate 2": ["F -1.438 1.675 -0.606", "Si -1.417 0.636 0.647", "F -2.847 -0.048 1.038", "F -1.661 1.870 1.744", "N -1.225 -0.821 -0.692", "Si -2.705 -1.101 -1.694", "Si -0.554 -2.355 0.000", "O 2.418 0.339 -0.071", "N 2.925 1.541 0.516", "O 1.471 1.685 2.885", "O 0.002 0.129 1.300", "O 0.911 0.076 -2.397", "H -3.531 -2.099 -0.985", "H -2.252 -1.633 -2.997", "H -3.425 0.174 -1.866", "H -0.963 -3.439 -0.925", "H 0.915 -2.263 0.042", "H -1.161 -2.580 1.325", "H 1.554 0.299 -1.687", "H 2.792 2.280 -0.183", "H 3.936 1.395 0.590", "H 2.100 1.730 2.110", "H 1.961 1.235 3.590", "H 1.594 0.147 0.432", "H 0.392 0.672 2.042", "H 0.692 0.923 -2.814", "H -0.485 -0.465 -1.347"], "saddle 3": ["F -1.216 1.494 -1.611", "Si -0.748 1.892 -0.085", "F -0.234 3.385 -0.620", "F -2.139 2.416 0.601", "N -1.157 0.022 0.377", "Si -2.922 -0.396 0.280", "Si -0.421 -0.566 1.932", "O 1.345 0.892 -1.409", "N 2.493 0.536 -0.636", "O 0.410 1.815 1.109", "O 2.569 -2.243 -0.562", "O 0.170 -1.574 -1.648", "H -3.501 -0.092 1.604", "H -3.570 0.372 -0.795", "H -2.996 -1.846 0.004", "H 1.030 -0.752 1.784", "H -0.824 0.318 3.038", "H -1.052 -1.895 2.144", "H 2.648 -1.247 -0.519", "H 2.325 0.951 0.287", "H -0.134 -2.041 -2.440", "H 0.935 2.616 1.246", "H 2.492 -2.530 0.361", "H -0.712 -0.552 -0.372", "H 3.275 1.048 -1.052", "H 0.965 0.032 -1.707", "H 0.967 -2.055 -1.312"], "intermediate 3": ["F 1.180 1.717 0.894", "Si 0.438 0.416 0.121", "F -1.066 1.036 0.534", "F 1.964 -0.171 -0.316", "N 0.500 -0.593 1.807", "Si -0.739 -1.925 1.866", "Si 2.167 -1.139 2.279", "O 0.419 1.419 -1.482", "N 1.298 2.508 -1.769", "O -2.749 -0.566 -1.874", "O -0.351 -0.879 -0.695", "O -1.847 1.888 -2.523", "H -0.237 -3.063 1.077", "H -2.058 -1.432 1.443", "H -0.798 -2.319 3.295", "H 3.095 0.002 2.231", "H 2.048 -1.635 3.670", "H 2.551 -2.250 1.391", "H 0.241 -1.443 -1.211", "H 2.174 2.060 -2.054", "H 1.483 2.952 -0.864", "H -2.308 1.020 -2.363", "H -3.439 -0.573 -1.193", "H -1.899 -0.740 -1.388", "H 0.218 0.094 2.523", "H -1.790 1.984 -3.487", "H -0.496 1.631 -1.913"], "saddle 4": ["F 0.330 3.065 0.851", "Si -0.353 1.577 0.758", "F -1.935 2.052 0.920", "F -0.270 1.188 2.358", "N -1.348 -0.824 0.889", "Si -2.586 -1.070 -0.337", "Si -0.053 -2.006 1.047", "O 1.286 0.724 0.602", "N 2.323 0.858 1.576", "O 2.569 0.194 -1.458", "O 0.400 -0.296 -2.940", "O -0.483 1.318 -0.899", "H -1.905 -1.597 -1.541", "H -3.588 -2.066 0.121", "H -3.288 0.192 -0.650", "H 0.707 -2.042 -0.219", "H 0.810 -1.641 2.191", "H -0.600 -3.368 1.294", "H 1.889 -0.063 -2.139", "H 2.334 1.850 1.837", "H -1.767 -0.628 1.804", "H 1.777 0.538 -0.319", "H 3.019 0.975 -1.815", "H 0.060 -1.198 -2.839", "H 1.985 0.343 2.393", "H -0.025 0.218 -2.215", "H -1.287 1.708 -1.271"], "the products' complex": ["F -0.441 -3.684 -1.678", "Si -0.462 -2.104 -1.271", "F 1.215 -2.088 -1.123", "F -2.143 -2.103 -1.259", "N 1.343 0.817 0.514", "Si 1.148 1.796 1.938", "Si 2.737 0.744 -0.526", "O -0.442 -1.713 0.416", "N -1.615 -1.534 1.153", "O -2.681 0.875 0.577", "O -0.867 1.623 -1.293", "O -0.454 -0.955 -2.473", "H -0.296 1.882 2.266", "H 1.687 3.146 1.649", "H 1.858 1.254 3.129", "H 2.326 0.567 -1.940", "H 3.672 -0.352 -0.166", "H 3.445 2.040 -0.381", "H -0.078 1.502 -0.720", "H -2.055 -0.574 0.954", "H -1.353 -1.590 2.146", "H -2.573 1.475 1.331", "H -2.063 1.224 -0.121", "H 0.822 -0.068 0.567", "H -2.302 -2.275 0.949", "H 0.432 -0.721 -2.791", "H -0.859 0.817 -1.849"], "saddle 5": ["F -2.175 0.696 1.520", "Si -0.680 0.244 0.911", "F -1.310 -0.951 -0.110", "F 0.187 1.367 1.855", "N -0.667 1.442 -0.490", "Si -1.476 0.962 -1.958", "Si -0.497 3.128 -0.082", "O 1.240 -0.392 0.232", "N 1.848 0.417 -0.720", "O -0.383 -0.996 2.083", "O -0.122 -3.554 1.518", "O 1.350 -2.725 -0.395", "H -2.897 0.571 -1.777", "H -1.464 2.117 -2.895", "H -0.756 -0.142 -2.642", "H 0.914 3.486 0.216", "H -1.343 3.561 1.058", "H -0.906 3.942 -1.257", "H 0.774 -3.185 0.323", "H 2.676 0.884 -0.323", "H 1.115 1.123 -0.987", "H 0.142 -0.695 2.836", "H 2.258 -3.055 -0.293", "H -0.305 -2.604 1.791", "H 2.133 -0.126 -1.550", "H -0.976 -3.921 1.244", "H 1.320 -1.593 -0.108"], "intermediate 4": ["F 1.007 0.839 -0.277", "Si 0.200 0.379 1.141", "F -0.758 0.163 2.515", "F 1.480 0.927 2.091", "N 0.758 -1.344 1.027", "Si 2.247 -1.688 0.210", "Si -0.004 -2.532 2.031", "O -1.322 0.069 0.171", "N -1.143 -0.654 -0.999", "O -0.433 2.215 1.177", "O -1.321 3.126 -1.100", "O -0.481 1.262 -2.963", "H 2.094 -1.671 -1.272", "H 3.339 -0.743 0.553", "H 2.706 -3.052 0.583", "H 0.486 -3.881 1.641", "H 0.283 -2.373 3.482", "H -1.479 -2.536 1.859", "H -1.015 2.524 -1.819", "H -1.124 2.368 1.842", "H -2.038 -1.092 -1.254", "H -0.784 2.573 0.296", "H 0.464 1.334 -3.175", "H -0.948 3.995 -1.315", "H -0.446 -1.404 -0.839", "H -0.833 -0.034 -1.786", "H -0.935 1.229 -3.821"], "saddle 6": ["F -0.656 -0.625 1.902", "Si 0.549 -0.482 0.675", "F 1.431 0.605 1.692", "F 1.790 -0.428 -0.473", "N -0.346 0.977 -0.114", "Si 0.396 2.543 0.141", "Si -2.091 0.979 -0.004", "O 1.471 -1.853 1.541", "N 1.610 -1.690 2.910", "O -0.236 -1.711 -0.295", "O 0.113 0.677 -2.732", "O -0.084 -1.725 -2.829", "H -0.316 3.512 -0.741", "H 1.820 2.551 -0.261", "H 0.260 3.072 1.521", "H -2.595 1.508 1.292", "H -2.630 1.874 -1.065", "H -2.661 -0.368 -0.222", "H -0.186 -1.826 -1.807", "H 2.089 -0.800 3.129", "H 2.161 -2.472 3.290", "H -0.996 -2.126 0.132", "H -0.006 -0.467 -2.891", "H -0.080 0.818 -1.712", "H 0.688 -1.673 3.377", "H -0.575 1.149 -3.231", "H -0.920 -2.020 -3.225"], "intermediate 5": ["F -1.449 1.000 2.642", "Si -0.990 0.033 1.339", "F -2.602 -0.304 0.948", "F -0.908 -1.360 2.300", "N -0.511 -1.148 -0.259", "Si 0.398 -2.638 0.204", "Si -1.899 -1.464 -1.372", "O -1.105 1.396 0.161", "N -0.273 2.492 0.364", "O 0.705 0.376 1.535", "O 2.293 0.219 -0.645", "O 1.264 2.392 -1.932", "H 1.044 -3.134 -1.035", "H 1.431 -2.346 1.210", "H -0.583 -3.637 0.670", "H -2.531 -0.199 -1.781", "H -1.315 -2.119 -2.570", "H -2.831 -2.408 -0.729", "H 1.764 1.627 -1.549", "H -0.827 3.315 0.638", "H 0.419 2.265 1.102", "H 1.071 0.086 2.381", "H 0.155 -0.575 -0.796", "H 1.861 0.295 0.244", "H 0.260 2.676 -0.526", "H 3.235 0.072 -0.475", "H 1.924 3.087 -2.071"], "saddle 7": ["F -2.249 -0.968 -1.731", "Si -0.922 -1.003 -0.721", "F -1.896 -0.503 0.550", "F 0.098 -0.858 -2.024", "N -1.064 1.522 -1.161", "Si -0.193 2.412 0.079", "Si -0.718 1.830 -2.860", "O 0.514 -0.599 0.241", "N 0.474 -0.758 1.628", "O 0.562 -3.568 1.684", "O 2.572 0.837 2.534", "O -0.869 -2.663 -0.437", "H -0.542 3.858 0.042", "H -0.542 1.896 1.420", "H 1.256 2.280 -0.183", "H -1.138 3.209 -3.233", "H -1.450 0.884 -3.725", "H 0.744 1.733 -3.057", "H 3.398 0.347 2.677", "H 1.264 -0.192 2.027", "H -0.422 -0.419 2.009", "H 1.415 -3.935 1.405", "H 0.053 -3.426 0.848", "H -2.073 1.548 -0.984", "H 0.593 -1.772 1.868", "H -1.649 -3.161 -0.721", "H 2.784 1.471 1.830"], "intermediate 6": ["F -1.924 0.113 -1.657", "Si -0.272 0.522 -1.583", "F 1.323 1.119 -1.462", "F -0.316 0.983 -3.150", "N 0.202 -1.094 -1.178", "Si -1.021 -2.304 -0.853", "Si 1.902 -1.520 -1.166", "O -0.624 1.749 -0.421", "N -1.874 1.864 0.187", "O 2.331 1.904 1.014", "O 1.041 0.028 2.568", "O -1.645 0.227 2.307", "H -0.328 -3.526 -0.378", "H -1.806 -2.670 -2.058", "H -1.956 -1.881 0.216", "H 2.580 -1.126 -2.423", "H 2.636 -0.936 -0.018", "H 1.992 -2.997 -1.052", "H -1.887 1.244 1.062", "H -2.629 1.580 -0.456", "H -2.001 2.851 0.449", "H 2.023 2.800 1.219", "H 1.992 1.724 0.115", "H 1.507 0.702 2.012", "H 1.388 -0.825 2.267", "H -0.660 0.115 2.397", "H -1.975 -0.646 2.041"], "saddle 8": ["F 0.171 -0.840 3.036", "Si 0.314 -0.362 1.495", "F -1.212 -0.591 1.043", "F 0.626 1.189 1.705", "N 1.523 -1.349 0.860", "Si 2.684 -0.817 -0.361", "Si 1.759 -2.977 1.500", "O 0.328 0.519 -0.739", "N -0.525 -0.048 -1.732", "O -3.451 1.352 0.623", "O -2.508 1.970 -1.952", "O -0.215 3.115 -0.963", "H 3.037 0.607 -0.186", "H 2.249 -1.113 -1.743", "H 3.898 -1.632 -0.093", "H 0.457 -3.496 1.977", "H 2.740 -2.990 2.610", "H 2.262 -3.824 0.394", "H 0.175 1.509 -0.773", "H 0.100 -0.441 -2.443", "H -0.983 -0.844 -1.279", "H -4.311 0.913 0.712", "H -2.802 0.671 0.868", "H -1.880 1.209 -2.043", "H -2.961 1.784 -1.099", "H -0.350 3.548 -0.106", "H -1.124 2.936 -1.312"], "saddle 9": ["F 1.536 -1.847 1.773", "Si -0.012 -1.688 1.278", "F -0.368 -3.222 1.862", "F -1.083 -1.005 2.298", "N -0.462 -2.031 -0.351", "Si -0.412 -3.680 -0.935", "Si -1.161 -0.782 -1.360", "O 0.401 0.077 0.828", "N 1.633 0.419 0.208", "O 1.715 2.954 -0.955", "O -0.662 3.824 -0.070", "O -0.635 2.029 1.788", "H 0.800 -4.369 -0.436", "H -0.345 -3.629 -2.417", "H -1.611 -4.469 -0.558", "H -0.143 0.075 -2.015", "H -1.932 -1.469 -2.427", "H -2.095 0.072 -0.591", "H -0.125 1.055 1.311", "H 2.372 0.162 0.869", "H 1.737 -0.207 -0.599", "H 1.751 2.776 -1.907", "H 1.698 2.053 -0.524", "H -0.577 4.728 0.269", "H 0.222 3.603 -0.474", "H -0.700 2.765 1.082", "H -1.543 1.806 2.052"]}, "run_times": ["search by a learned potential (OrbMol-v2) plus a model of solvation (27 atoms): 763 s on 32 vCPUs (AMD EPYC).", "convergence of saddles, with the descents to their ends, by B3LYP-D4 in C-PCM water, in PySCF, 13 runs (27 atoms): 352 to 1,150 s each on 8 vCPUs (AMD EPYC, Intel Xeon).", "relaxation of the lowest candidates by B3LYP-D4 in C-PCM water, in PySCF, 9 runs (27 atoms): 96 to 764 s each on 8 vCPUs (AMD EPYC, Intel Xeon).", "vibrations by B3LYP-D4 in C-PCM water, in PySCF, 17 runs (27 atoms): 402 to 1,363 s each on 32 vCPUs (AMD EPYC, Intel Xeon).", "def2-TZVPD single points in PySCF, in four functionals in SMD water, and in ωB97M-V also in C-PCM and a vacuum, 24 runs (5 to 27 atoms): 28 to 1,674 s each on 4 vCPUs (AMD EPYC, Intel Xeon).", "search by a learned potential (OrbMol-v2) plus a model of solvation, 4 runs (5 to 14 atoms): 11 to 363 s each on 16 vCPUs (AMD EPYC, Intel Xeon).", "relaxation of the lowest candidates by B3LYP-D4 in C-PCM water, in PySCF, 7 runs (5 to 14 atoms): 19 to 225 s each on 4 vCPUs (AMD EPYC).", "vibrations by B3LYP-D4 in C-PCM water, in PySCF (13 atoms): 154 s on 16 vCPUs (Intel Xeon).", "vibrations by B3LYP-D4 in C-PCM water, in PySCF, 6 runs (5 to 14 atoms): 11 to 194 s each on 4 vCPUs (AMD EPYC, Intel Xeon).", "search by a learned potential (OrbMol-v2) plus a model of solvation, 3 runs (5 to 10 atoms): 72 to 191 s each on 4 vCPUs (AMD EPYC)."]}